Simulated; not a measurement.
{"formula": "C10H7N3O5Zn", "space_group": "Cc", "property": "effective masses", "method": {"name": "r²SCAN+rVV10 without spin–orbit coupling or phonons, as the bare bands' conductivity masses, averaged over each edge's carriers at 300 K", "program": "The DFT code and BoltzTraP2 26.3.1"}, "notes": ["A carrier's mass is the harmonic mean over directions.", "The distance to the next band is the least at one k-point, among the states within 0.1 eV of the edge.", "A density-of-states mass gives the effective density of states at 300 K, and can lie under the conductivity mass where a band isn't parabolic.", "Values are capped at 50 mₑ. A heavier mass is only rough, and the interpolation's noise can make it far too light.", "Coordinates of k are in the reciprocal axes of the conventional cell.", "The remaining notes are on the crystal's structure and ground state.", "The gap in r²SCAN+rVV10 is typically 20 to 30% too narrow, by our tests."], "caution": "Some of these results are doubtful; see the notes after them.", "values": {"electron_mass_mₑ": 4.8, "electron_masses_by_direction_mₑ": {"along c": 1.7, "normal to the bc plane": 21, "along b": "over 50"}, "electron_density_of_states_mass_mₑ": 8.9, "effective_density_of_conduction_states_at_300_K_per_cm3": 6.7e+20, "conduction_bottom_at": "near k = (0.49, 0, −0.01)", "distance_to_the_next_conduction_band_eV": 0.13, "hole_mass_mₑ": 15, "hole_masses_by_direction_mₑ": {"at 2° from c": 7.6, "at 2° from the normal to the bc plane": 20, "along b": 40}, "hole_density_of_states_mass_mₑ": 12, "effective_density_of_valence_states_at_300_K_per_cm3": 1.1e+21, "valence_top_at": "near k = (0, 0.5, 0)", "distance_to_the_next_valence_band_eV": 0.0}, "structure": {"cell": {"a": 11.214, "b": 10.023, "c": 9.801, "beta": 117.21}, "sites": [["Zn", "4a", 0.0009, 0.065, -0.005], ["C", "4a", 0.0129, 0.2589, 0.1872], ["C", "4a", 0.0419, 0.3797, 0.5621], ["C", "4a", 0.0759, 0.3362, 0.4498], ["C", "4a", 0.1489, 0.369, 0.853], ["C", "4a", 0.1707, 0.0563, 0.8377], ["C", "4a", 0.2708, 0.436, 0.7474], ["C", "4a", 0.3129, 0.0906, 0.8745], ["C", "4a", 0.345, 0.136, 0.7612], ["C", "4a", 0.4117, 0.0854, 0.0271], ["C", "4a", 0.4763, 0.1744, 0.7995], ["O", "4a", 0.0816, 0.0518, 0.7015], ["O", "4a", 0.13, 0.2621, 0.2047], ["O", "4a", 0.1521, 0.0387, 0.9553], ["O", "4a", 0.3988, 0.2975, 0.2885], ["O", "4a", 0.4186, 0.3069, 0.5806], ["N", "4a", 0.1467, 0.3922, 0.7143], ["N", "4a", 0.268, 0.3967, 0.9641], ["N", "4a", 0.3441, 0.4399, 0.896], ["H", "4a", 0.064, 0.33, 0.8644], ["H", "4a", 0.1778, 0.3077, 0.4778], ["H", "4a", 0.2673, 0.1412, 0.6437], ["H", "4a", 0.301, 0.4652, 0.6621], ["H", "4a", 0.3105, 0.2758, 0.2794], ["H", "4a", 0.3791, 0.3308, 0.1868], ["H", "4a", 0.3853, 0.0547, 0.1154]], "relaxed_in": "r²SCAN+rVV10", "starting_structure": "a measured one from the Crystallography Open Database"}, "ground_state": {"method": "r²SCAN+rVV10", "program": "dft", "energy_above_hull_meV_per_atom": 206, "magnetic_order": "none"}, "notes_on_the_results": {"notes": ["Electrons, whose edge lies at a point near k = (0.49, 0, −0.01): 1.74 mₑ along c, 21.4 normal to the bc plane and 150 along b, with a harmonic mean of 4.77. Their density-of-states mass, with all bands and valleys, is 8.95 mₑ. At the edge's own wavevector, the next band lies 0.29 eV higher. Among the states within 0.1 eV of the edge, that vertical distance falls to about 0.13 eV.", "HSE06 puts the valence top at zone-boundary point k = (0, 1, 0), so the holes' masses may differ from these."], "on_the_method": {"known_error": "We have no test on bands as narrow as its electrons' and holes', whose masses depend strongly on the functional, and whose real carriers often hop as small polarons."}}, "run_times": {"this_property": ["r²SCAN+rVV10 single point with band energies, 6 runs (52 atoms, 18 k-points): from 11 s (bands at 2 k-points) to 95 s (bands at 320 k-points) on 16 vCPUs (AMD EPYC), summing to 5.8 min.", "BoltzTraP2, band interpolation and Boltzmann transport (52 atoms, 11 bands, 384 irreducible k-points): 6 s on 4 vCPUs (AMD EPYC).", "Together these used 93 vCPU-minutes."]}}